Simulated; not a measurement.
{"formula": "RbNp(SO4)2", "space_group": "P2_1/c", "property": "magnetic ground state among collinear orders", "method": {"name": "r²SCAN+U (U = 1 eV on Np)", "program": "dft", "known_error": "Our tests don't give its error for the magnetic order of a compound of Np or Pu, and it can choose the wrong order, or give one to a crystal that really has none."}, "notes": ["The moments are spins alone, and a site's is that within a sphere whose radius is about 0.4 of its atom's shortest bond.", "The values with spin–orbit coupling rest on a further run, with no atom moved and the spins started along c. All the others leave it out. A small change in an actinide's spin doesn't show that the coupling matters little.", "The moments on neptunium are the spins alone, without the orbital moment, which opposes the spin and is usually as large or larger. The real moments on neptunium, and their order, may be quite different, or they may vanish.", "This is the lowest state found from 13 collinear starts.", "With spin–orbit coupling a gap in r²SCAN+U is usually too narrow, so it needn't be nearer the real one than the gap without."], "caution": "Some of these results are doubtful; see the notes after them.", "values": {"magnetic_order": "ferromagnetic", "kind_of_order_is_decided_in_this_method": false, "net_moment_μB_per_formula_unit": 4.0, "magnetisation_T": 0.27, "site_moments_μB": {"Np": 3.55}, "with_spin_orbit": {"sizes_of_spin_moments_μB": {"Np": 3.43}, "net_spin_moment_μB_per_formula_unit": 3.89}, "without_it_on_the_same_k_points": {"sizes_of_spin_moments_μB": {"Np": 3.55}, "net_spin_moment_μB_per_formula_unit": 4.0}}, "structure": {"cell": {"a": 9.222, "b": 5.399, "c": 15.277, "beta": 114.15}, "sites": [["Rb", "4e", 0.2352, 0.2356, 0.3787], ["Np", "4e", 0.2704, 0.6868, 0.1346], ["S", "4e", 0.0334, 0.24, 0.1012], ["S", "4e", 0.4941, 0.2264, 0.1423], ["O", "4e", 0.0681, 0.0612, 0.674], ["O", "4e", 0.0877, 0.502, 0.6491], ["O", "4e", 0.1227, 0.1946, 0.5425], ["O", "4e", 0.1387, 0.7245, 0.4594], ["O", "4e", 0.3306, 0.71, 0.3093], ["O", "4e", 0.4278, 0.5016, 0.5877], ["O", "4e", 0.4332, 0.2373, 0.7189], ["O", "4e", 0.4468, 0.0544, 0.5788]], "relaxed_in": "r²SCAN+U (U = 1 eV on Np)", "starting_structure": "a measured one from the Crystallography Open Database"}, "ground_state": {"method": "r²SCAN+U", "program": "dft", "energy_above_hull_meV_per_atom": 0}, "notes_on_the_results": {"notes": ["The lowest orders that were compared lie within 1 meV per magnetic atom of each other, so in this method the crystal would order only below about 10 K, if at all, unless other pairs of spins couple more strongly.", "The magnetic order is undecided, since the lowest states are too close to rank with confidence. One of them has opposed spins and no net moment, and the values are for another.", "The electrons with a U may settle in several states, and this is the lowest that a search found in this cell.", "The ground state's band edges weren't searched for again with spin–orbit coupling, so its gap with that may be too wide."]}}